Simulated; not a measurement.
{"material": "Sr on InAlP₂(001)", "family": "semiconductors under one contact", "design": {"semiconductor": "InAlP2", "face": "(001)", "contact": "Sr"}, "name": "Sr on InAlP₂(001)", "semiconductor": "InAlP2", "semiconductor_face": "(001)", "contact": "Sr", "contact_structure": "fcc", "contact_space_group": "Fm-3m", "spin": "none, so any magnetic order is left out", "terminating_element": null, "segregated_element": null, "method": "Periodic cells of alternating semiconductor and contact, each with two interfaces and its own orientation of the contact, which takes the strain. The learned potential PET-MAD chose each cell's endings and arrangement. Our DFT code then relaxed all but the semiconductor's middle in r²SCAN (PAW, 480 eV). A barrier joins r²SCAN's Fermi level to the bulk's HSE06 band edges through the electrostatic potential in that middle, with spin–orbit coupling in the valence edge. It and the interface energy are means of the cell's two interfaces. The interface energy is against the bulk semiconductor and the strained contact, whose strain energy is the learned potential's, at the chemical potentials given, which are in the middle of any range that is left free, and against the pure element for any added atoms. That with no reservoir has each cell at the potentials that favour it least, of those that the two crystals allow with the difference between the two mixed elements held as given. A relaxation has settled once its forces are under 0.12 eV/Å and the next step promises under 0.03 eV, or once they are under 0.35 eV/Å and two steps have gained under 0.03 eV.", "check_against_measurements": {"summary": "The calculated electron barriers were compared with 84 published values, for cleanly laid metals and a few silicides on 16 semiconductors, and their difference between two semiconductors under one contact was 0.42 eV off (root mean square), or 0.38 eV without two partly finished cases. Diamond, SiC, GaN and ZnO were then set aside, as their barriers had been 0.6 to 1.2 eV off in separate checks of changing the contact, and on the other eleven it was 0.30 eV off, against 0.58 eV for predicting none, with barriers that were 0.16 eV too low on average, and nearly 0.4 eV on ZnS, ZnTe and CdTe. The difference between two contacts on one III–V crystal was worse than predicting none, and so was that between two nitrides or other such compounds on Si or Ge. On Ge, counting a later comparison, six of the seven contacts that were calculated under 0.35 eV measure 0.49 to 0.60. The ordered alloys, InAs, GaSb, AlSb, AlP, BP, BAs, BeTe, CdSe, the polar faces of CdS, compound contacts on any of these but Si and Ge, hole barriers, interface energies and the effect of changing the face are unchecked.", "properties": {"electron barrier": {"bar": "missed, with an error in a change of 0.42 eV, against a bar of 0.40 and 1.50 for predicting no change, once two partly finished cases are counted", "least_change_taken_as_resolved": "0.45 eV"}}, "failed": {"a barrier's change between two contacts on one III–V crystal": "an error in a change of 0.22 eV, against a bar of 0.40 and 0.17 for predicting no change", "a barrier's change between two nitrides or other such compounds on Si or Ge": "an error in a change of 0.36 eV, against a bar of 0.40 and 0.26 for predicting no change"}}, "notes": ["every interface is clean and at 0 K; the search lets the outer 3 to 4 Å of each crystal mix, which for a reactive metal can take up most or all of the contact, as that may be only 11 Å thick", "the search is short and can miss the lowest arrangement, and the barriers have no image lowering or band bending", "the k-mesh is shifted to leave out the zone's centre, so states at a band's very edge aren't sampled; a negative barrier means that the Fermi level lies in the band, and its size is rough", "VASP supplied the band edges' small steps from the k-mesh to the true extrema, and the spin–orbit shift", "the two mixed elements' chemical potentials differ as the energies of formation of InP and AlP do, or as nearly as the contact allows", "InAlP₂ is an ordered crystal, which stands for the alloy with equal parts"], "caution": "Some of these results are doubtful; see the notes after them.", "electron_barrier_eV": 0.76, "hole_barrier_eV": 1.47, "hse06_band_gap_eV": 2.23, "interface_energy_J_per_m2": -2.17, "interface_energy_with_no_reservoir_J_per_m2": -1.98, "values_are": "means over the cells", "cells_without_a_result": 0, "barrier_standard_error_eV": 0.13, "barrier_standard_error_is": "from the difference between a cell's two interfaces", "chemical_potentials_against_the_elements_eV": {"In": -0.36, "Al": -1.1, "P": -0.36, "Sr": 0.0}, "cells": [{"contact_face": "(100)", "contact_strains_percent": [-7.0, -7.0], "area_angstrom2": 80.5, "formula": "Al20In21P46Sr26", "electron_barrier_eV": 0.69, "hole_barrier_eV": 1.55, "interface_energy_J_per_m2": -2.27, "rough_electron_barriers_at_the_semiconductors_upper_and_lower_faces_from_the_field_in_its_middle_eV": [0.75, 0.62], "k_mesh": [4, 4, 1], "largest_force_eV_per_angstrom": 0.069, "relaxation_settled": true, "thickest_mixed_layer_angstrom": 6.7, "contact_atoms": 26, "contact_atoms_over_3.6_angstrom_from_the_semiconductors": 3, "structure_from_the_learned_potential": {"lattice_angstrom": [[4.012, 8.024, 0.0], [-8.024, 4.012, 0.0], [1.574, 1.102, 38.831]], "species": ["P", "P", "P", "P", "In", "Sr", "Sr", "In", "P", "Sr", "In", "In", "Sr", "In", "Sr", "Sr", "P", "P", "P", "P", "P", "Al", "Al", "Al", "Al", "Al", "P", "P", "P", "P", "P", "In", "In", "In", "In", "In", "P", "P", "P", "P", "P", "Al", "Al", "Al", "Al", "Al", "P", "P", "P", "P", "P", "In", "In", "In", "In", "In", "P", "P", "P", "P", "P", "Al", "Al", "Al", "Al", "Al", "P", "P", "P", "P", "P", "In", "In", "In", "In", "In", "P", "P", "P", "P", "P", "Al", "Al", "Al", "Al", "Al", "P", "P", "P", "P", "P", "Sr", "Sr", "Sr", "Sr", "Sr", "In", "P", "Sr", "Sr", "Sr", "Sr", "Sr", "Sr", "Sr", "Sr", "Sr", "Sr", "Sr", "Sr", "Sr", "Sr", "Sr"], "cartesian_positions_angstrom": [[-4.031, 1.932, -15.514], [-0.692, 4.217, -16.24], [2.547, 6.367, -14.316], [-1.608, 6.783, -12.427], [-5.984, 5.177, -12.836], [-4.36, 1.541, -12.554], [0.42, 4.639, -12.758], [-0.443, -0.404, -12.217], [-1.615, 2.436, -12.199], [-4.166, 8.132, -12.546], [-6.106, 6.938, -10.152], [2.095, 9.08, -9.906], [-1.968, 7.939, -9.484], [2.118, 6.001, -9.812], [-6.142, 3.837, -9.618], [-2.078, 4.404, -9.973], [-3.981, 2.018, -8.516], [-4.098, 6.072, -8.441], [0.02, 2.031, -8.433], [-3.914, 9.976, -8.228], [-0.023, 6.033, -8.335], [-4.088, 7.986, -6.934], [-4.019, 12.026, -6.961], [-3.995, 4.047, -7.028], [0.075, 8.046, -6.993], [0.003, 4.042, -7.017], [-5.992, 4.008, -5.721], [1.955, 3.996, -5.67], [2.029, 8.044, -5.684], [-2.01, 4.015, -5.729], [-1.989, 8.018, -5.728], [-2.006, 10.03, -4.14], [-6.018, 6.018, -4.14], [2.006, 6.018, -4.14], [-2.006, 2.006, -4.14], [-2.006, 6.018, -4.14], [0.0, 10.03, -2.588], [-4.012, 6.018, -2.588], [-4.012, 10.03, -2.588], [0.0, 2.006, -2.588], [0.0, 6.018, -2.588], [-4.012, 4.012, -1.294], [-4.012, 8.024, -1.294], [0.0, 0.0, -1.294], [0.0, 4.012, -1.294], [0.0, 8.024, -1.294], [-6.018, 4.012, 0.0], [2.006, 4.012, 0.0], [2.006, 8.024, 0.0], [-2.006, 4.012, 0.0], [-2.006, 8.024, 0.0], [-2.006, 10.03, 1.552], [-6.018, 6.018, 1.552], [2.006, 6.018, 1.552], [-2.006, 2.006, 1.552], [-2.006, 6.018, 1.552], [0.0, 10.03, 3.104], [-4.012, 6.018, 3.104], [-4.012, 10.03, 3.104], [0.0, 2.006, 3.104], [0.0, 6.018, 3.104], [-4.012, 4.012, 4.398], [-4.012, 8.024, 4.398], [0.0, 0.0, 4.398], [0.0, 4.012, 4.398], [0.0, 8.024, 4.398], [-6.018, 4.006, 5.7], [2.005, 4.003, 5.696], [2.006, 8.011, 5.698], [-2.006, 4.009, 5.693], [-2.003, 8.017, 5.698], [-2.008, 2.002, 7.233], [-6.014, 6.013, 7.248], [-2.009, 6.013, 7.244], [-2.011, 10.022, 7.248], [1.991, 6.005, 7.246], [-0.008, 2.004, 8.8], [-4.004, 6.017, 8.808], [0.008, 10.011, 8.797], [-4.026, 10.001, 8.796], [-0.013, 5.983, 8.822], [-0.007, -0.019, 10.049], [-0.012, 8.004, 10.082], [-4.02, 8.015, 10.114], [-4.043, 4.004, 10.067], [0.04, 3.981, 10.122], [-6.011, 3.995, 11.449], [1.992, 8.007, 11.531], [-2.031, 8.008, 11.536], [-6.003, 8.015, 11.585], [-2.011, 3.982, 11.564], [-3.996, 10.118, 12.762], [-0.08, 10.01, 12.684], [-0.0, 6.003, 12.708], [-4.027, 6.021, 12.776], [0.036, 1.88, 12.731], [-1.975, 3.931, 14.547], [-7.341, 4.213, 15.418], [0.996, 3.155, 16.298], [-1.407, 6.358, 16.75], [-3.698, 9.583, 16.723], [1.862, 8.753, 16.152], [-4.613, 3.954, 16.57], [1.448, 5.933, 19.714], [-0.817, 9.382, 19.839], [-7.589, 4.504, 19.481], [-1.455, 3.96, 20.745], [-4.238, 6.654, 19.728], [1.26, 8.179, 23.383], [-5.15, 3.973, 23.249], [0.486, 2.596, 23.797], [-1.493, 5.713, 24.522], [-4.151, 9.075, 22.757]]}, "structure_relaxed_in_r2scan": {"lattice_angstrom": [[4.012, 8.024, 0.0], [-8.024, 4.012, 0.0], [1.534, 1.18, 38.811]], "species": ["P", "P", "P", "P", "In", "Sr", "Sr", "In", "P", "Sr", "In", "In", "Sr", "In", "Sr", "Sr", "P", "P", "P", "P", "P", "Al", "Al", "Al", "Al", "Al", "P", "P", "P", "P", "P", "In", "In", "In", "In", "In", "P", "P", "P", "P", "P", "Al", "Al", "Al", "Al", "Al", "P", "P", "P", "P", "P", "In", "In", "In", "In", "In", "P", "P", "P", "P", "P", "Al", "Al", "Al", "Al", "Al", "P", "P", "P", "P", "P", "In", "In", "In", "In", "In", "P", "P", "P", "P", "P", "Al", "Al", "Al", "Al", "Al", "P", "P", "P", "P", "P", "Sr", "Sr", "Sr", "Sr", "Sr", "In", "P", "Sr", "Sr", "Sr", "Sr", "Sr", "Sr", "Sr", "Sr", "Sr", "Sr", "Sr", "Sr", "Sr", "Sr", "Sr"], "cartesian_positions_angstrom": [[-4.051, 1.806, -15.482], [-0.674, 4.066, -16.206], [2.662, 6.186, -14.332], [-1.55, 6.726, -12.411], [-6.112, 5.165, -12.833], [-4.464, 1.524, -12.527], [0.45, 4.588, -12.697], [0.019, -0.974, -12.22], [-1.819, 2.665, -12.167], [-4.178, 7.839, -12.597], [-6.103, 6.945, -10.045], [2.203, 9.097, -10.1], [-2.023, 8.005, -9.506], [2.17, 6.077, -9.832], [-6.165, 3.796, -9.595], [-2.113, 4.471, -9.948], [-3.943, 2.003, -8.526], [-4.111, 6.08, -8.383], [0.003, 2.032, -8.401], [-3.929, 9.997, -8.138], [-0.023, 6.059, -8.343], [-4.091, 7.994, -6.891], [-4.032, 12.044, -6.925], [-3.994, 4.009, -7.024], [0.076, 8.062, -7.02], [-0.005, 4.067, -7.028], [-5.991, 4.014, -5.706], [1.938, 4.003, -5.655], [2.007, 8.045, -5.667], [-2.01, 4.017, -5.72], [-1.982, 8.022, -5.717], [-2.006, 10.03, -4.14], [-6.018, 6.018, -4.14], [2.006, 6.018, -4.14], [-2.006, 2.006, -4.14], [-2.006, 6.018, -4.14], [0.0, 10.03, -2.588], [-4.012, 6.018, -2.588], [-4.012, 10.03, -2.588], [0.0, 2.006, -2.588], [0.0, 6.018, -2.588], [-4.012, 4.012, -1.294], [-4.012, 8.024, -1.294], [0.0, 0.0, -1.294], [0.0, 4.012, -1.294], [0.0, 8.024, -1.294], [-6.018, 4.012, 0.0], [2.006, 4.012, 0.0], [2.006, 8.024, 0.0], [-2.006, 4.012, 0.0], [-2.006, 8.024, 0.0], [-2.006, 10.03, 1.552], [-6.018, 6.018, 1.552], [2.006, 6.018, 1.552], [-2.006, 2.006, 1.552], [-2.006, 6.018, 1.552], [0.0, 10.03, 3.104], [-4.012, 6.018, 3.104], [-4.012, 10.03, 3.104], [0.0, 2.006, 3.104], [0.0, 6.018, 3.104], [-4.012, 4.012, 4.398], [-4.012, 8.024, 4.398], [0.0, 0.0, 4.398], [0.0, 4.012, 4.398], [0.0, 8.024, 4.398], [-6.017, 4.009, 5.698], [2.005, 4.005, 5.692], [2.006, 8.019, 5.696], [-2.006, 4.009, 5.692], [-2.002, 8.02, 5.693], [-1.998, 2.005, 7.245], [-6.011, 6.015, 7.254], [-2.003, 6.013, 7.245], [-2.0, 10.024, 7.25], [1.999, 6.008, 7.246], [0.004, 2.01, 8.801], [-4.0, 6.027, 8.798], [0.013, 10.018, 8.795], [-4.016, 10.006, 8.782], [-0.005, 5.989, 8.805], [0.008, -0.02, 10.039], [-0.007, 8.0, 10.066], [-4.013, 8.027, 10.107], [-4.025, 4.016, 10.059], [0.041, 3.996, 10.118], [-5.999, 4.0, 11.432], [2.006, 8.005, 11.477], [-2.02, 8.017, 11.514], [-5.996, 8.026, 11.554], [-1.996, 4.001, 11.536], [-3.981, 10.134, 12.811], [-0.048, 10.01, 12.656], [0.036, 6.014, 12.748], [-4.016, 6.035, 12.777], [0.032, 1.884, 12.729], [-1.973, 3.922, 14.511], [-7.38, 4.251, 15.37], [0.986, 3.171, 16.279], [-1.437, 6.391, 16.633], [-3.738, 9.668, 16.738], [1.853, 8.791, 16.214], [-4.655, 3.955, 16.463], [1.377, 5.906, 19.722], [-0.727, 9.402, 19.842], [-7.595, 4.504, 19.565], [-1.468, 4.016, 20.85], [-4.218, 6.676, 19.615], [1.281, 8.118, 23.427], [-5.171, 4.023, 23.134], [0.415, 2.548, 24.059], [-1.532, 5.705, 24.566], [-4.207, 8.973, 22.734]]}}, {"contact_face": "(100)", "contact_strains_percent": [-7.0, -7.0], "area_angstrom2": 64.4, "formula": "Al16In17P36Sr21", "electron_barrier_eV": 0.95, "hole_barrier_eV": 1.29, "interface_energy_J_per_m2": -2.17, "k_mesh": [4, 4, 1], "largest_force_eV_per_angstrom": 0.081, "relaxation_settled": true, "thickest_mixed_layer_angstrom": 7.1, "contact_atoms": 21, "contact_atoms_over_3.6_angstrom_from_the_semiconductors": 2, "structure_from_the_learned_potential": {"lattice_angstrom": [[8.024, 0.0, 0.0], [0.0, 8.024, 0.0], [-2.79, 2.889, 39.305]], "species": ["P", "P", "In", "Sr", "In", "Sr", "Sr", "P", "In", "In", "Sr", "Sr", "P", "P", "P", "P", "Al", "Al", "Al", "Al", "P", "P", "P", "P", "In", "In", "In", "In", "P", "P", "P", "P", "Al", "Al", "Al", "Al", "P", "P", "P", "P", "In", "In", "In", "In", "P", "P", "P", "P", "Al", "Al", "Al", "Al", "P", "P", "P", "P", "In", "In", "In", "In", "P", "P", "P", "P", "Al", "Al", "Al", "Al", "P", "P", "P", "P", "Sr", "Sr", "Sr", "Sr", "In", "P", "Sr", "Sr", "Sr", "Sr", "Sr", "Sr", "Sr", "Sr", "Sr", "Sr", "Sr", "Sr"], "cartesian_positions_angstrom": [[8.732, 4.724, -16.583], [4.92, 5.272, -14.309], [8.485, 0.333, -13.627], [-0.14, 5.157, -12.926], [1.805, 2.453, -12.36], [5.051, 7.932, -12.64], [4.641, 3.905, -11.55], [7.041, 2.24, -12.232], [6.261, 6.327, -9.98], [6.242, 1.223, -9.726], [1.735, 4.0, -9.398], [1.819, 0.048, -9.687], [4.013, 2.054, -8.549], [3.979, 6.017, -8.571], [0.063, 6.065, -8.181], [0.062, 1.979, -8.152], [4.085, 4.045, -7.114], [4.072, 0.002, -7.134], [7.932, 4.037, -6.872], [8.012, 8.025, -6.838], [5.969, -0.002, -5.675], [5.949, 4.016, -5.655], [2.087, -0.002, -5.706], [2.04, 4.009, -5.74], [6.018, 6.018, -4.14], [6.018, 2.006, -4.14], [2.006, 6.018, -4.14], [2.006, 2.006, -4.14], [0.0, 6.018, -2.588], [0.0, 2.006, -2.588], [4.012, 6.018, -2.588], [4.012, 2.006, -2.588], [0.0, 0.0, -1.294], [8.024, 4.012, -1.294], [4.012, 8.024, -1.294], [4.012, 4.012, -1.294], [6.018, 0.0, 0.0], [6.018, 4.012, 0.0], [2.006, 0.0, 0.0], [2.006, 4.012, 0.0], [6.018, 6.018, 1.552], [6.018, 2.006, 1.552], [2.006, 6.018, 1.552], [2.006, 2.006, 1.552], [0.0, 6.018, 3.104], [0.0, 2.006, 3.104], [4.012, 6.018, 3.104], [4.012, 2.006, 3.104], [0.0, 0.0, 4.398], [8.024, 4.012, 4.398], [4.012, 8.024, 4.398], [4.012, 4.012, 4.398], [6.018, -0.001, 5.7], [6.018, 4.002, 5.674], [2.007, -0.004, 5.714], [2.007, 4.002, 5.694], [6.01, 2.018, 7.24], [2.006, 2.012, 7.269], [6.01, 5.996, 7.224], [2.01, 5.999, 7.256], [8.001, 2.023, 8.81], [4.028, 2.018, 8.816], [8.002, 5.978, 8.789], [4.031, 5.971, 8.799], [8.008, -0.022, 10.03], [4.029, -0.026, 10.044], [0.016, 4.015, 10.127], [4.005, 4.004, 10.144], [2.004, -0.025, 11.367], [6.015, -0.024, 11.519], [2.013, 4.005, 11.568], [6.021, 4.003, 11.64], [0.036, 6.096, 12.76], [3.916, 6.061, 12.827], [0.081, 1.945, 12.679], [3.969, 1.887, 12.77], [6.083, 3.941, 14.71], [2.228, -0.157, 15.298], [4.504, 6.357, 16.713], [3.757, 2.194, 16.689], [0.593, 5.543, 16.599], [-0.064, 1.421, 16.521], [1.882, 3.657, 20.126], [2.046, -0.413, 19.972], [5.953, 5.313, 20.583], [6.108, 1.139, 20.076], [-0.116, 1.788, 23.603], [0.126, 6.0, 23.905], [3.855, 1.718, 23.135], [3.892, 5.744, 23.992]]}, "structure_relaxed_in_r2scan": {"lattice_angstrom": [[8.024, 0.0, 0.0], [0.0, 8.024, 0.0], [-2.785, 2.87, 39.37]], "species": ["P", "P", "In", "Sr", "In", "Sr", "Sr", "P", "In", "In", "Sr", "Sr", "P", "P", "P", "P", "Al", "Al", "Al", "Al", "P", "P", "P", "P", "In", "In", "In", "In", "P", "P", "P", "P", "Al", "Al", "Al", "Al", "P", "P", "P", "P", "In", "In", "In", "In", "P", "P", "P", "P", "Al", "Al", "Al", "Al", "P", "P", "P", "P", "In", "In", "In", "In", "P", "P", "P", "P", "Al", "Al", "Al", "Al", "P", "P", "P", "P", "Sr", "Sr", "Sr", "Sr", "In", "P", "Sr", "Sr", "Sr", "Sr", "Sr", "Sr", "Sr", "Sr", "Sr", "Sr", "Sr", "Sr"], "cartesian_positions_angstrom": [[8.712, 4.762, -16.611], [4.94, 5.255, -14.333], [8.435, 0.35, -13.623], [-0.135, 5.146, -13.002], [1.846, 2.44, -12.441], [5.067, 7.916, -12.663], [4.705, 3.889, -11.57], [7.15, 2.232, -12.135], [6.256, 6.33, -9.932], [6.226, 1.234, -9.683], [1.695, 3.975, -9.472], [1.808, 0.073, -9.735], [3.991, 2.038, -8.528], [3.955, 6.005, -8.57], [0.082, 6.054, -8.18], [0.072, 1.971, -8.134], [4.068, 4.036, -7.117], [4.05, -0.015, -7.132], [7.938, 4.034, -6.859], [8.019, 8.01, -6.827], [5.961, -0.007, -5.678], [5.942, 4.02, -5.659], [2.084, -0.0, -5.688], [2.038, 4.012, -5.731], [6.018, 6.018, -4.14], [6.018, 2.006, -4.14], [2.006, 6.018, -4.14], [2.006, 2.006, -4.14], [0.0, 6.018, -2.588], [0.0, 2.006, -2.588], [4.012, 6.018, -2.588], [4.012, 2.006, -2.588], [0.0, 0.0, -1.294], [8.024, 4.012, -1.294], [4.012, 8.024, -1.294], [4.012, 4.012, -1.294], [6.018, 0.0, 0.0], [6.018, 4.012, 0.0], [2.006, 0.0, 0.0], [2.006, 4.012, 0.0], [6.018, 6.018, 1.552], [6.018, 2.006, 1.552], [2.006, 6.018, 1.552], [2.006, 2.006, 1.552], [0.0, 6.018, 3.104], [0.0, 2.006, 3.104], [4.012, 6.018, 3.104], [4.012, 2.006, 3.104], [0.0, 0.0, 4.398], [8.024, 4.012, 4.398], [4.012, 8.024, 4.398], [4.012, 4.012, 4.398], [6.018, -0.002, 5.703], [6.018, 4.001, 5.679], [2.006, -0.003, 5.712], [2.006, 4.0, 5.698], [6.014, 2.014, 7.249], [2.009, 2.007, 7.275], [6.014, 5.994, 7.231], [2.013, 6.0, 7.257], [8.009, 2.018, 8.807], [4.026, 2.015, 8.811], [8.011, 5.982, 8.781], [4.028, 5.978, 8.792], [8.013, -0.025, 10.029], [4.025, -0.027, 10.041], [0.009, 4.014, 10.122], [4.012, 4.006, 10.139], [2.007, -0.025, 11.378], [6.017, -0.028, 11.488], [2.015, 4.007, 11.552], [6.02, 4.007, 11.605], [0.039, 6.086, 12.769], [3.929, 6.063, 12.834], [0.064, 1.946, 12.68], [3.98, 1.895, 12.772], [6.097, 3.93, 14.739], [2.21, -0.163, 15.28], [4.469, 6.349, 16.75], [3.749, 2.166, 16.71], [0.581, 5.562, 16.642], [-0.057, 1.436, 16.553], [1.886, 3.667, 20.155], [2.039, -0.407, 20.055], [5.957, 5.32, 20.59], [6.116, 1.133, 20.138], [-0.127, 1.803, 23.67], [0.155, 5.99, 23.883], [3.818, 1.752, 23.155], [3.915, 5.705, 24.032]]}}, {"contact_face": "(100)", "contact_strains_percent": [4.0, 4.0], "area_angstrom2": 80.5, "formula": "Al20In20P47Sr19", "electron_barrier_eV": 0.66, "hole_barrier_eV": 1.57, "interface_energy_J_per_m2": -2.08, "rough_electron_barriers_at_the_semiconductors_upper_and_lower_faces_from_the_field_in_its_middle_eV": [0.28, 1.04], "k_mesh": [4, 4, 1], "largest_force_eV_per_angstrom": 0.061, "relaxation_settled": true, "thickest_mixed_layer_angstrom": 4.8, "contact_atoms": 19, "contact_atoms_over_3.6_angstrom_from_the_semiconductors": 0, "structure_from_the_learned_potential": {"lattice_angstrom": [[4.012, 8.024, 0.0], [-8.024, 4.012, 0.0], [-2.218, -0.425, 34.324]], "species": ["Sr", "Sr", "P", "P", "Sr", "P", "Sr", "P", "Sr", "Sr", "Sr", "P", "Sr", "Sr", "In", "In", "In", "In", "In", "P", "P", "P", "P", "P", "Al", "Al", "Al", "Al", "Al", "P", "P", "P", "P", "P", "In", "In", "In", "In", "In", "P", "P", "P", "P", "P", "Al", "Al", "Al", "Al", "Al", "P", "P", "P", "P", "P", "In", "In", "In", "In", "In", "P", "P", "P", "P", "P", "Al", "Al", "Al", "Al", "Al", "P", "P", "P", "P", "P", "In", "In", "In", "In", "In", "P", "P", "P", "P", "P", "Al", "Al", "Al", "Al", "Al", "P", "P", "P", "P", "P", "Sr", "Sr", "Sr", "Sr", "Sr", "P", "Sr", "P", "Sr", "Sr", "Sr", "Sr"], "cartesian_positions_angstrom": [[1.6, 3.153, -14.927], [-2.529, 5.505, -15.385], [-3.758, 8.37, -15.308], [-5.484, 4.402, -15.233], [-0.798, 9.41, -15.119], [-1.744, 2.363, -14.166], [3.75, 7.256, -14.463], [0.388, 6.242, -14.401], [-0.269, 4.18, -12.094], [-3.875, 8.037, -12.213], [-4.005, 4.061, -12.337], [-2.005, 10.145, -12.134], [0.476, 8.136, -12.034], [-7.656, 3.998, -10.505], [-5.952, 6.711, -10.014], [-2.034, 6.133, -9.924], [-2.075, 2.424, -9.855], [1.998, 5.757, -9.992], [-1.929, 9.126, -9.671], [-4.069, 6.053, -8.337], [0.043, 2.067, -8.34], [-4.002, 10.014, -8.313], [0.018, 5.993, -8.32], [-4.014, 1.986, -8.24], [-4.066, 4.047, -7.024], [-0.007, 4.037, -6.987], [-4.022, 8.011, -6.977], [0.023, 0.024, -6.996], [0.05, 7.983, -6.985], [-6.026, 4.018, -5.685], [1.997, 4.014, -5.68], [2.043, 8.018, -5.692], [-2.039, 4.013, -5.716], [-1.987, 8.021, -5.702], [-2.006, 10.03, -4.14], [-6.018, 6.018, -4.14], [2.006, 6.018, -4.14], [-2.006, 2.006, -4.14], [-2.006, 6.018, -4.14], [0.0, 10.03, -2.588], [-4.012, 6.018, -2.588], [-4.012, 10.03, -2.588], [0.0, 2.006, -2.588], [0.0, 6.018, -2.588], [-4.012, 4.012, -1.294], [-4.012, 8.024, -1.294], [0.0, 0.0, -1.294], [0.0, 4.012, -1.294], [0.0, 8.024, -1.294], [-6.018, 4.012, 0.0], [2.006, 4.012, 0.0], [2.006, 8.024, 0.0], [-2.006, 4.012, 0.0], [-2.006, 8.024, 0.0], [-2.006, 10.03, 1.552], [-6.018, 6.018, 1.552], [2.006, 6.018, 1.552], [-2.006, 2.006, 1.552], [-2.006, 6.018, 1.552], [0.0, 10.03, 3.104], [-4.012, 6.018, 3.104], [-4.012, 10.03, 3.104], [0.0, 2.006, 3.104], [0.0, 6.018, 3.104], [-4.012, 4.012, 4.398], [-4.012, 8.024, 4.398], [0.0, 0.0, 4.398], [0.0, 4.012, 4.398], [0.0, 8.024, 4.398], [-6.018, 4.003, 5.705], [2.009, 4.019, 5.703], [2.008, 8.006, 5.713], [-2.01, 4.0, 5.703], [-2.004, 8.024, 5.711], [-2.024, 10.03, 7.25], [2.009, 6.007, 7.262], [-6.018, 6.02, 7.216], [-1.994, 6.009, 7.228], [-2.029, 1.996, 7.236], [-0.007, 5.995, 8.814], [0.003, 2.013, 8.772], [-0.023, 10.03, 8.821], [-4.006, 9.983, 8.849], [-4.012, 6.012, 8.794], [-3.9, 4.031, 10.063], [0.01, 3.986, 10.096], [-0.038, 8.003, 10.076], [3.909, 8.043, 10.02], [-4.008, 7.958, 10.139], [-1.966, 4.046, 11.538], [-6.048, 4.026, 11.474], [1.993, 8.043, 11.439], [-6.046, 7.934, 11.56], [-1.994, 8.027, 11.661], [-3.841, 2.046, 12.579], [0.083, 6.008, 12.754], [-4.055, 5.928, 12.876], [-0.023, 2.008, 12.844], [-4.186, 10.052, 12.523], [-6.066, 3.735, 13.76], [-1.892, 8.589, 14.861], [0.879, 7.161, 15.549], [-4.012, 11.896, 16.208], [0.689, 9.678, 17.198], [-5.883, 8.213, 16.113], [-1.251, 5.509, 16.978]]}, "structure_relaxed_in_r2scan": {"lattice_angstrom": [[4.012, 8.024, 0.0], [-8.024, 4.012, 0.0], [-2.264, -0.195, 34.5]], "species": ["Sr", "Sr", "P", "P", "Sr", "P", "Sr", "P", "Sr", "Sr", "Sr", "P", "Sr", "Sr", "In", "In", "In", "In", "In", "P", "P", "P", "P", "P", "Al", "Al", "Al", "Al", "Al", "P", "P", "P", "P", "P", "In", "In", "In", "In", "In", "P", "P", "P", "P", "P", "Al", "Al", "Al", "Al", "Al", "P", "P", "P", "P", "P", "In", "In", "In", "In", "In", "P", "P", "P", "P", "P", "Al", "Al", "Al", "Al", "Al", "P", "P", "P", "P", "P", "In", "In", "In", "In", "In", "P", "P", "P", "P", "P", "Al", "Al", "Al", "Al", "Al", "P", "P", "P", "P", "P", "Sr", "Sr", "Sr", "Sr", "Sr", "P", "Sr", "P", "Sr", "Sr", "Sr", "Sr"], "cartesian_positions_angstrom": [[1.56, 3.14, -15.101], [-2.557, 5.536, -15.512], [-3.766, 8.388, -15.318], [-5.445, 4.4, -15.275], [-0.792, 9.413, -15.155], [-1.717, 2.302, -14.212], [3.773, 7.304, -14.451], [0.356, 6.197, -14.394], [-0.266, 4.124, -12.144], [-3.908, 8.053, -12.276], [-4.042, 4.093, -12.425], [-2.013, 10.156, -12.122], [0.459, 8.113, -12.03], [-7.672, 4.017, -10.503], [-5.934, 6.71, -9.952], [-2.05, 6.112, -9.919], [-2.08, 2.427, -9.854], [1.995, 5.732, -9.938], [-1.962, 9.117, -9.665], [-4.055, 6.047, -8.291], [0.036, 2.063, -8.322], [-4.002, 10.017, -8.287], [0.003, 6.003, -8.303], [-4.02, 1.98, -8.256], [-4.068, 4.03, -7.014], [-0.012, 4.038, -6.983], [-4.01, 8.012, -6.959], [0.025, 0.031, -6.98], [0.048, 7.992, -6.985], [-6.026, 4.017, -5.672], [1.996, 4.016, -5.676], [2.04, 8.021, -5.686], [-2.041, 4.011, -5.705], [-1.98, 8.023, -5.686], [-2.006, 10.03, -4.14], [-6.018, 6.018, -4.14], [2.006, 6.018, -4.14], [-2.006, 2.006, -4.14], [-2.006, 6.018, -4.14], [0.0, 10.03, -2.588], [-4.012, 6.018, -2.588], [-4.012, 10.03, -2.588], [0.0, 2.006, -2.588], [0.0, 6.018, -2.588], [-4.012, 4.012, -1.294], [-4.012, 8.024, -1.294], [0.0, 0.0, -1.294], [0.0, 4.012, -1.294], [0.0, 8.024, -1.294], [-6.018, 4.012, 0.0], [2.006, 4.012, 0.0], [2.006, 8.024, 0.0], [-2.006, 4.012, 0.0], [-2.006, 8.024, 0.0], [-2.006, 10.03, 1.552], [-6.018, 6.018, 1.552], [2.006, 6.018, 1.552], [-2.006, 2.006, 1.552], [-2.006, 6.018, 1.552], [0.0, 10.03, 3.104], [-4.012, 6.018, 3.104], [-4.012, 10.03, 3.104], [0.0, 2.006, 3.104], [0.0, 6.018, 3.104], [-4.012, 4.012, 4.398], [-4.012, 8.024, 4.398], [0.0, 0.0, 4.398], [0.0, 4.012, 4.398], [0.0, 8.024, 4.398], [-6.017, 3.996, 5.701], [2.008, 4.005, 5.7], [2.008, 7.998, 5.704], [-2.007, 3.992, 5.697], [-2.004, 8.019, 5.699], [-1.999, 10.019, 7.255], [2.016, 5.996, 7.267], [-6.005, 6.007, 7.233], [-1.992, 6.002, 7.227], [-2.017, 1.981, 7.242], [-0.007, 6.0, 8.8], [0.009, 1.995, 8.771], [-0.001, 10.007, 8.819], [-3.994, 9.947, 8.827], [-3.994, 5.97, 8.791], [-3.897, 3.993, 10.092], [0.007, 3.993, 10.072], [-0.021, 7.993, 10.094], [3.956, 7.999, 9.997], [-3.984, 7.916, 10.123], [-1.956, 4.023, 11.528], [-6.003, 3.981, 11.433], [2.019, 8.004, 11.411], [-6.032, 7.934, 11.489], [-1.98, 7.996, 11.653], [-3.743, 1.977, 12.721], [0.091, 5.984, 12.844], [-4.102, 5.907, 12.957], [0.078, 1.953, 12.713], [-4.144, 10.017, 12.504], [-6.036, 3.692, 13.756], [-2.022, 8.66, 14.895], [0.752, 7.457, 15.553], [-4.082, 12.103, 16.287], [0.381, 9.97, 17.282], [-5.94, 8.367, 16.25], [-1.319, 5.881, 17.19]]}}], "notes_on_the_results": {"notes": ["in cells 1, 2 and 3 the two interfaces together are rich in the semiconductor's anions, as the search could choose among a face's endings and add atoms; a real contact with fewer to draw on could have another barrier", "in cell 3 none of the contact's atoms is clear of the semiconductor's, so the Fermi level is the reacted layer's, which needn't be a metal", "in each cell part of the thin contact has sheared or left its crystal's sites, and the interface energy includes what that gained", "in all of its cells the two crystals have mixed, so the interface isn't abrupt: the barrier there is that of the mixed layer found, and not of the contact's own crystal and face, and the interface energy includes the heat of that reaction, as far as this thin cell and short search let it go", "the search could add or remove atoms at the chemical potentials given, as if from a reservoir, and the interface energy includes what that gained; had the two crystals been their only source, with pure elements left over or the alloy's proportions shifted, the same cells would give −1.98 J/m², or less if those elements reacted in turn", "along (001) this ordered alloy is a stack of pure planes, and the search tried only three of each face's four endings, so which parent compound's layer meets the contact, and a surplus of up to a plane, may come from that limit or from only a slight preference"]}, "run_times": ["structure search with the learned potential PET-MAD, 5 runs (90 to 132 atoms): 281 to 809 s each on 16 vCPUs (AMD EPYC).", "r²SCAN relaxation in our DFT code, 3 runs (90 to 113 atoms): 99 to 114 s each on 16 vCPUs (AMD EPYC, Intel Xeon).", "r²SCAN single point in our DFT code (113 atoms): 520 s on 16 vCPUs (Intel Xeon).", "r²SCAN single point in our DFT code, 2 runs (90 to 106 atoms): 71 to 101 s each on 16 vCPUs (AMD EPYC)."]}